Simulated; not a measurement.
{"what": "The least recoil energy that knocks O off a surface, as in sputtering and in the ion step of plasma atomic layer etching", "surface": "W(110), with half a layer of O in threefold hollows (2×1)", "kick": "It's given to the O atom, along the outward normal.", "series": "Other records change the material, its ending, the modifier, its coverage, the kicked atoms or the angle.", "method": "Born–Oppenheimer molecular dynamics in plane-wave PAW DFT, with r²SCAN in VASP, a cutoff of 400 eV and no dipole correction. It has a shifted 2×2 mesh, Gaussian smearing of 0.2 eV, whose free energy it follows, and the PAW files O and W.", "search": "The kicked atoms are given one common velocity, and the rest start still, at 0 K. Velocity Verlet moves them on VASP's forces, with no thermostat and a time step that keeps each move under about 0.1 Å. As bonds stretch, the electrons are solved again from spin-polarised starts, and a lower state is taken. A trial near the threshold then goes back to about where that state became the lower. The energy that it still gains is added to the outward motion of the kicked atoms and their ligands. A trial ends once the leading atom has turned back, or has come clear, with whatever it carries, by 2.5 Å more than the covalent radii's sum and at least 4 Å, or by 0.8 Å less once it's over the whole slab and pulled by under 0.2 eV/Å. One that does neither in 1.6 ps or 700 steps, or that nears the slab's next image, counts as not leaving. One that is clear counts as leaving if it has energy to spare. That is its kinetic energy along the normal, less the binding that remains and the numerical drift of the total energy, of which a hot molecule, or one with atoms that weren't kicked, is charged only its rise's share. The binding comes from the slab and the fragment calculated apart, each neutral and as it stands. Kicks are tried until one that takes it off and one that doesn't lie within 6%. That assumes that a stronger kick never does less, which can fail where the atom runs into others or can take them with it. Where that seemed likely, a weaker kick was tried too.", "limits": "This is one site and one direction, and counts only the first flight. What leaves is taken to be neutral, and the electrons stay in their lowest state that was found. Their total spin is free to change, which a real flight may be too quick for, and would then cost more. There are no vibrations, which would spread the threshold, and no spin–orbit coupling, which would lower it for a heavy open-shell atom. It isn't the ion energy at which sputtering begins, since an ion passes on only part of its energy, and that has to be turned outwards.", "check_against_measurements": "Three thresholds in r²SCAN were checked against electron-beam damage. A threshold's largest part is the energy to free an atom, which was checked by 24 elements' cohesive energies, without zero-point or spin–orbit terms. In r²SCAN those are a mean of 0.36 eV (6%) off, and the differences between elements 0.51 eV (25%), of which 94% have the right sign. The three thresholds meet the marks that were set beforehand, but those differences miss theirs, of 20%, so a comparison between elemental solids is rough. Its bonds to other elements weren't checked.", "slab": "W₆₄O₈, over 113 Å². The slab was cut from the bulk crystal, with 4 atomic layers. The lowest 2 are held at the bulk's places. Its lattice is r²SCAN+rVV10's, from our DFT code. Its free atoms were relaxed in r²SCAN in VASP, to a largest force of 0.02 eV/Å.", "threshold_in_r²SCAN": {"eV": 7.56, "between_eV": [7.373, 7.778], "found": "where the spare energy vanishes, by interpolation", "the_O_leaves_just_above_it_as": "O", "ratio_to_the_frozen_removal_energy": 1.02}, "the_kicked_atoms": {"about": "In r²SCAN, before the kick. Bonds are judged by distance, up to 1.25 times the covalent radii's sum, but none is counted between a compound's cations, and only one for an H on a non-metal. Bader's charges scatter by about 0.1 e between like atoms.", "kicked_mass_Da": 16.0, "depth_of_the_O_under_the_highest_atom_Å": 0.0, "bonds_to_the_rest_Å": {"O–W": [2.05, 2.05, 2.06]}, "Bader_charges_e": {"the_kicked_O": -1.04, "mean_of_the_atoms_that_hold_it": {"W": 0.51}}}, "frozen_removal_energy": {"about": "The energy to take the kicked atoms far away with every atom frozen, theirs and the slab's, as single points on the r²SCAN structure. The slab and the free atoms are each neutral, and each the lowest that a few starting spins led to. The other methods start from r²SCAN's electronic states, and only rVV10 has long-range dispersion. Nothing relaxes, so it's more than a desorption energy.", "eV": {"r²SCAN": 7.39, "r²SCAN+rVV10": 7.5, "PBEsol": 7.95, "RPBE": 6.83}, "the_methods": "agree that it costs energy", "spread_eV": 1.11, "spread_%_of_r²SCAN's": 15.0, "moments_in_r²SCAN_μB": {"free O": 2, "the slab that is left": 0.0}}, "trials_in_r²SCAN": [{"kick_eV": 7.373, "outcome": "O comes clear, but would fall back", "after_fs": 129, "steps_calculated": 54, "highest_rise_Å": 2.85, "kinetic_energy_along_the_normal_eV": 0.0, "binding_that_remains_eV": 0.18, "spare_eV": -0.21, "drift_of_the_total_energy_%_of_the_kick": 0.3}, {"kick_eV": 7.778, "outcome": "O leaves", "after_fs": 67, "steps_calculated": 36, "highest_rise_Å": 2.89, "kinetic_energy_along_the_normal_eV": 0.44, "binding_that_remains_eV": 0.18, "spare_eV": 0.23, "gained_by_changes_of_spin_state_eV": 0.01, "drift_of_the_total_energy_%_of_the_kick": 0.4}, {"kick_eV": 10.64, "outcome": "O leaves", "after_fs": 40, "steps_calculated": 35, "highest_rise_Å": 3.12, "kinetic_energy_along_the_normal_eV": 3.31, "binding_that_remains_eV": 0.14, "spare_eV": 3.14, "gained_by_changes_of_spin_state_eV": 0.24, "drift_of_the_total_energy_%_of_the_kick": 0.3}], "the_slowest_flight_that_left": {"about": "In r²SCAN, after the kick of 7.778 eV. The rise, the kinetic energy and the pull are along the normal, for the centre of mass of the kicked atoms with any ligands that hung on them, less any that have broken away. Their moment is that within the PAW spheres, which hold only part of it.", "columns": ["fs", "rise_Å", "kinetic_energy_eV", "the_cell's_potential_energy_eV", "pull_back_eV_per_Å", "moment_μB"], "rows": [[5.77, 0.54, 6.04, 1.76, 5.32, 0.0], [12.93, 1.06, 3.17, 4.58, 5.14, 0.0], [23.18, 1.58, 1.58, 6.13, 1.85, 1.08], [34.59, 2.02, 0.94, 6.72, 1.07, 1.26], [51.92, 2.53, 0.57, 7.05, 0.45, 1.39]], "hardest_pull_eV_per_Å": 5.63, "at_a_rise_of_Å": 0.71, "as_O_comes_clear": {"angle_from_the_normal_deg": 12, "kinetic_energy_of_its_sideways_motion_eV": 0.02, "kinetic_energy_of_the_slab_eV": 0.17, "largest_move_of_an_atom_of_the_slab_Å": 0.13}}, "least_energy_of_a_particle_that_could_give_the_kick": {"about": "By the kinematics of one elastic head-on collision, from the r²SCAN threshold. They hold only for one direct hit from behind the atom, as by an electron that has crossed a thin foil, and aren't thresholds for a plasma's ions.", "an_ion_eV": {"He": 11.8, "Ne": 7.67, "Ar": 9.26, "Kr": 14.0, "Xe": 19.5}, "an_electron_keV": 52.5}, "tests_of_the_method": {"The frozen removal energy in r²SCAN on a Γ-centred 3×3 mesh": {"eV": 7.42, "difference_eV": 0.03, "difference_%": 0.4}}, "structure": {"about": "In Å, with atoms counted from 0.", "cell": [[10.951, 0.0, 0.0], [-3.65, 10.325, 0.0], [0.0, 0.0, 21.9]], "symbols": ["W", "W", "W", "W", "W", "W", "W", "W", "W", "W", "W", "W", "W", "W", "W", "W", "W", "W", "W", "W", "W", "W", "W", "W", "W", "W", "W", "W", "W", "W", "W", "W", "W", "W", "W", "W", "W", "W", "W", "W", "W", "W", "W", "W", "W", "W", "W", "W", "W", "W", "W", "W", "W", "W", "W", "W", "W", "W", "W", "W", "W", "W", "W", "W", "O", "O", "O", "O", "O", "O", "O", "O"], "positions": [[0.913, 1.291, 2.0], [0.0, 3.872, 2.0], [-0.913, 6.453, 2.0], [-1.825, 9.034, 2.0], [3.65, 1.291, 2.0], [2.738, 3.872, 2.0], [1.825, 6.453, 2.0], [0.913, 9.034, 2.0], [6.388, 1.291, 2.0], [5.476, 3.872, 2.0], [4.563, 6.453, 2.0], [3.65, 9.034, 2.0], [9.126, 1.291, 2.0], [8.213, 3.872, 2.0], [7.301, 6.453, 2.0], [6.388, 9.034, 2.0], [1.825, 2.581, 4.235], [0.913, 5.162, 4.235], [0.0, 7.744, 4.235], [2.738, 0.0, 4.235], [4.563, 2.581, 4.235], [3.65, 5.162, 4.235], [2.738, 7.744, 4.235], [5.476, 0.0, 4.235], [7.301, 2.581, 4.235], [6.388, 5.162, 4.235], [5.476, 7.744, 4.235], [8.213, 0.0, 4.235], [-0.913, 2.581, 4.235], [-1.825, 5.162, 4.235], [-2.738, 7.744, 4.235], [0.0, 0.0, 4.235], [2.718, 3.888, 6.457], [1.805, 6.469, 6.458], [0.893, 9.051, 6.457], [3.63, 1.307, 6.458], [5.466, 3.883, 6.503], [4.553, 6.464, 6.504], [3.641, 9.045, 6.503], [6.379, 1.302, 6.504], [8.194, 3.888, 6.457], [7.281, 6.469, 6.458], [6.368, 9.051, 6.457], [9.106, 1.307, 6.458], [-0.009, 3.883, 6.503], [-0.922, 6.464, 6.504], [-1.834, 9.045, 6.503], [0.903, 1.302, 6.504], [3.543, 5.25, 8.65], [2.631, 7.832, 8.649], [5.369, 0.087, 8.65], [4.456, 2.669, 8.649], [6.414, 5.128, 8.712], [5.502, 7.71, 8.712], [4.589, 10.291, 8.712], [7.327, 2.548, 8.712], [9.019, 5.25, 8.65], [8.107, 7.832, 8.649], [10.844, 0.087, 8.65], [9.932, 2.669, 8.649], [0.938, 5.128, 8.712], [0.026, 7.71, 8.712], [-0.887, 10.291, 8.712], [1.852, 2.548, 8.712], [4.99, 6.066, 9.851], [4.078, 8.647, 9.851], [6.815, 0.904, 9.851], [5.903, 3.485, 9.851], [-0.486, 6.066, 9.851], [-1.398, 8.647, 9.85], [1.34, 0.904, 9.851], [0.428, 3.485, 9.851]], "held_atoms": [0, 1, 2, 3, 4, 5, 6, 7, 8, 9, 10, 11, 12, 13, 14, 15, 16, 17, 18, 19, 20, 21, 22, 23, 24, 25, 26, 27, 28, 29, 30, 31], "kicked_atoms": [64], "direction_of_the_kick": [0, 0, 1], "moves_of_over_0.2_Å_by_the_end_of_the_trial_at_7.778_eV": {"O 64": [0.22, -0.16, 2.89]}}, "run_times": ["r²SCAN relaxation in VASP (72 atoms): 1,340 s on 32 vCPUs (AMD EPYC).", "single point in VASP (r²SCAN), 7 runs (71 to 72 atoms): 288 to 881 s each on 32 vCPUs (AMD EPYC).", "single points of a free atom or molecule in VASP, in several spin states (r²SCAN) (1 atoms): 37 s on 16 vCPUs (AMD EPYC).", "a leg of a r²SCAN trajectory in VASP, 10 runs (72 atoms): 2,880 to 6,517 s each on 32 vCPUs (AMD EPYC, Intel Xeon).", "single points in VASP (r²SCAN, r²SCAN+rVV10, PBEsol, RPBE), 2 runs (71 to 72 atoms): 447 to 963 s each on 32 vCPUs (AMD EPYC, Intel Xeon).", "single points of a free atom or molecule in VASP, in several spin states (r²SCAN, r²SCAN+rVV10, PBEsol, RPBE) (1 atoms): 45 s on 16 vCPUs (AMD EPYC).", "r²SCAN single point in VASP, with Bader's charges by critic2 (72 atoms): 254 s on 32 vCPUs (AMD EPYC)."]}